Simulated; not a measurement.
{"fragment": "Al(CH3)3", "formula": "AlC3H9", "covered_by": "F*, 12 in the cell, or 10.8 a nm²", "face": "Mo(321)", "about": "Part of a network of reactions for the thermal atomic layer deposition of Mo on itself. The slab was cut from the crystal at rev-vdW-DF2's lattice (a = 3.149 Å), and is 8.2 Å thick, with its lowest 45% of atoms held. It has narrow (110) terraces, between close-packed steps. In rev-vdW-DF2's tests of this slab with Cl, CO and an adatom, a finer k-mesh than the energies' moved an energy of adsorption by up to 0.02 eV (0.9%), a wider cell (where the site was the same) by 0.010 eV (0.5%), and more held layers by 0.007 eV (0.4%), where the percentages are of those energies' mean size.", "method": "Plane-wave PAW DFT in our DFT code. rev-vdW-DF2 made the structures and vibrations, from starts that learned potentials proposed, and r²SCAN+rVV10, optB88-vdW and RPBE are single points on those structures. optB88-vdW is close kin to rev-vdW-DF2, so their agreement shows little. RPBE has no dispersion, so it binds large fragments too weakly, to the slab and to each other. A star marks what is adsorbed. Energies are electronic, with no zero-point energy unless they say so. PET-MAD ran with D3 dispersion. The slab is Mo66, with its lowest 30 atoms held, in a cell of 1.11 nm² by 27.5 Å, with a dipole correction. Its k-mesh is 2×2 shifted for structures and 3×3 for energies, which are extrapolated from a Gaussian smearing of 0.2 eV. Each energy had a search for lower electronic states. rev-vdW-DF2's also tested for a magnet, and the other methods have spin only where it found one. In a bond or a structure the slab's atoms are marked (s) and the layer's (l), and z is from the slab's highest atom under the layer alone. Atoms count as bonded within 1.22 times the sum of their covalent radii plus 0.1 Å, and hollows of different stacking aren't told apart. Wavenumbers are with the slab held still, so by the reduced mass the stretch of a bond to one of its atoms is too low, by up to about half where that atom is much the lighter. The layer is held still too, so the stretch of a heavy atom's bond to one of its light atoms can be several times too low. The layer's copies are spectators, and whatever the equation names is added to them. Every structure has that same count, which stay whole on the slab but are arranged anew, and its energy is taken against the layer alone, as its own search arranged it, which needn't be the lowest way. What is added can squeeze the spectators into the rest of a small cell, which can cost more than on a wide face at this coverage. Only a metal atom that is added, bare or in a complex, may bond to spectators, and not if one of its ligands is their like. Any other bond to one counts as another species, and so as another step. Whether such a layer would form, or last at a process's temperature, isn't tested here.", "the_layer_alone_in_rev-vdW-DF2": {"copies_by_their_bonds": {"F to 2 Mo": 6, "F to 3 Mo": 6}}, "known_errors": ["Against 9 binding energies of H, O and small molecules on Ru, Rh and Ir, derived from measurements, the mean absolute error was 0.33 eV (29% of the mean size) in rev-vdW-DF2, 0.49 (43%) in r²SCAN+rVV10, 0.33 (29%) in optB88-vdW and 0.29 (25%) in RPBE. In rev-vdW-DF2, all of them were too strong. RPBE's error is mostly that of NH₃ and two alkanes, which it binds too weakly or not at all. In rev-vdW-DF2, 7 differences between them of over 0.2 eV (0.61 on average) were 25% off, and 100% had the right sign. So rev-vdW-DF2 missed our pass mark (0.2 eV and 25%, with differences under 50% off and 85% right in sign). Trends between faces are barely tested. No measured case had a halogen, a precursor or a large ligand, or was on Mo or a compound.", "In all 26 whole reactions that were checked against tabulated enthalpies (of metal halides, carbonyls and RuO₄), all four methods put the way from the gaseous precursor to the film too far uphill, by a mean 1.6 to 1.9 eV a molecule (47% to 57% of the mean size). Their spread doesn't show this error, and how it's shared among the steps is unknown.", "That check is of clean faces. Among spectators only two values were checked, water's binding among O on Ru and CO's barrier to burning among O on Rh (with 0.44 of a layer, against the measured 0.5), and the mean absolute error was 0.18 eV (20% of the mean size) in rev-vdW-DF2, 0.33 (37%) in r²SCAN+rVV10, 0.18 (21%) in optB88-vdW and 0.27 (30%) in RPBE. These are too few for a pass.", "A lower arrangement may exist. A fragment that is no step's reactant has seldom had such a start.", "Of 161 random states and tops on covered faces, a search twice as long from another seed found one lower by over 0.1 eV for 29 (18%), by 1.12 eV at most, and only a higher one for 25. It found one for 1 of the 2 that had none.", "In 14 random cases with no spin in the narrower cells, VASP's r²SCAN+rVV10 gave the saddles' heights over their two ends within 0.008 eV of this program's on average (1.0% of their mean size), and 0.04 eV at worst."], "search": "The learned potential PET-MAD relaxed 56 starts, and then 48 changes to the lowest. The starts brought the free molecule down onto the layer or into a hole in it, or took its poses from the clean face, so a lower form may lie behind a barrier. Some were set aside, as it broke up (7 starts). Another learned potential relaxed the lowest again. DFT relaxed 6 of the proposed structures.", "reaction": "Al(CH3)3(g) → Al(CH3)3*", "its_energy_eV": {"covered": {"rev-vdW-DF2": -0.59, "r²SCAN+rVV10": -0.8, "optB88-vdW": -0.76, "RPBE": 0.28, "range": "1.08 eV, 178% of their mean size (0.21 eV without RPBE)", "signs": "differ, but only by RPBE's"}, "clean": {"rev-vdW-DF2": -2.46, "r²SCAN+rVV10": -2.84, "optB88-vdW": -2.37, "RPBE": -1.29}}, "rise_from_the_clean_face_eV": {"rev-vdW-DF2": 1.88, "r²SCAN+rVV10": 2.04, "optB88-vdW": 1.61, "RPBE": 1.57, "range": "0.47 eV, 26% of their mean size (0.43 eV without RPBE)", "signs": "agree"}, "in_rev-vdW-DF2": {"bonded": "no bond to the slab; Al to a spectator's F", "bonded_on_the_clean_face": "Al to 4 Mo; C to 1 Mo (×2)", "bonds_to_the_slab_Å": "none, and the nearest contact is 2.68 Å", "own_bonds_Å": {"Al1–C2": 1.96, "Al1–C6": 1.99, "Al1–C10": 1.98}, "bader_charge_e": 0.09, "bader_charges_e": {"Al1": 2.31, "C2": -0.71, "C6": -0.66, "C10": -0.7}, "work_function_eV": {"the_layer_alone": 5.55, "with_it": 5.76}, "wavenumbers_cm-1": "40 53 63 90 97 103 123 139 162 172 188 217 500 516 545 568 604 635 668 713 719 1155 1178 1181 1358 1383 1395 1398 1405 1409 2817 2915 2926 2951 2971 2992 3000 3006 3006", "to_the_nearest_spectators_Å": ["Al1–F(l) 2.12", "H11–F(l) 2.41", "H8–F(l) 2.51"], "structure_Å": "Al1 0.00 0.00 3.43; C2 1.18 0.98 4.65; H3 0.99 2.06 4.63; H4 1.05 0.65 5.69; H5 2.25 0.82 4.40; C6 0.45 -1.87 2.91; H7 1.43 -2.21 3.29; H8 0.48 -2.00 1.81; H9 -0.32 -2.59 3.26; C10 -1.92 0.45 3.29; H11 -2.39 0.17 2.33; H12 -2.47 -0.13 4.05; H13 -2.14 1.51 3.47; F(l) 0.68 0.90 1.64; F(l) -3.41 -0.50 0.25; F(l) -1.44 -2.36 0.24"}, "notes": ["Al(CH3)3* is bound differently on the clean face (Al to 4 Mo; C to 1 Mo (×2)), so the two faces' values are of unlike states."], "doubts": ["Some of these results are doubtful; see the notes after them."], "notes_on_the_results": {"doubts": ["Al(CH3)3* has a pose 0.32 eV lower in rev-vdW-DF2 that counts as broken, though its Al–C distance is only 2.60 Å, so its energy depends on where a bond is taken to end.", "In rev-vdW-DF2 2 of 6 starts of Al(CH3)3* didn't stay as they were. The lowest of those became Al(CH3)2* + CH3*, 0.71 eV below the given state, which may be short-lived.", "On PET-MAD 7 of 56 starts of Al(CH3)3* broke up, so it may split where it reaches the slab, as most of those starts put it in a ready hole in the layer. Its state is only the lowest that stayed whole.", "In rev-vdW-DF2 1 of 5 starts of Al(CH3)3* on the clean face didn't stay as they were. The lowest of those became Al(CH3)2* + CH3*, 0.77 eV below the given state, which may be short-lived."]}, "run_times": ["a search for a fragment's layers with the learned potential PET-MAD (92 atoms): 2,393 s on 16 vCPUs (AMD EPYC).", "anneals by molecular dynamics, and relaxations with a learned potential, and not DFT (78 atoms): 131 s on one shared H100.", "relaxations with a learned potential, and not DFT, 2 runs (78 to 91 atoms): 2 to 3 s each on one shared H100.", "rev-vdW-DF2 relaxation of a slab in our DFT code, 10 runs (78 to 91 atoms): 88 to 1,269 s each on 16 vCPUs (AMD EPYC, Intel Xeon).", "rev-vdW-DF2 single point on a slab in our DFT code, with a search for lower electronic states, 8 runs (78 to 91 atoms): 40 to 957 s each on 16 vCPUs (AMD EPYC, Intel Xeon).", "a search for a fragment's poses with the learned potential PET-MAD (79 atoms): 690 s on 16 vCPUs (AMD EPYC).", "a search for a fragment's poses among spectators with the learned potential PET-MAD (91 atoms): 1,023 s on 16 vCPUs (AMD EPYC).", "r²SCAN+rVV10 single point on a slab in our DFT code, with a search for lower electronic states, 4 runs (78 to 91 atoms): 185 to 287 s each on 16 vCPUs (AMD EPYC).", "optB88-vdW single point on a slab in our DFT code, with a search for lower electronic states, 4 runs (78 to 91 atoms): 50 to 184 s each on 16 vCPUs (AMD EPYC, Intel Xeon).", "RPBE single point on a slab in our DFT code, with a search for lower electronic states, 4 runs (78 to 91 atoms): 104 to 128 s each on 16 vCPUs (Intel Xeon).", "rev-vdW-DF2 force constants of an adsorbate by finite differences in our DFT code, 3 runs (91 atoms): 591 to 638 s each on 16 vCPUs (AMD EPYC, Intel Xeon).", "rev-vdW-DF2 relaxation with a molecule's height held in our DFT code, with the learned potential PET-MAD choosing the steps, 2 runs (91 atoms): 187 to 356 s each on 16 vCPUs (AMD EPYC, Intel Xeon)."]}